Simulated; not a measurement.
{"formula": "GeSe2", "space_group": "I-42d", "property": "self-trapping of a carrier as a small polaron", "of": {"carrier": "hole"}, "method": {"name": "r²SCAN+rVV10 supercell at one k-point, searched from several distortions in PBEsol, with the carrier's self-interaction avoided by taking its energy from an orbital of the distorted, neutral cell and its forces from a run with a twentieth of it", "program": "VASP 6.6.1, with our DFT code for the permittivities", "known_error": "In 34 cases in oxides and halides, of which only three were free holes, it agreed with measurement on whether a carrier traps itself."}, "notes": ["A starting distortion around a single atom was calculated for Se, and for no other element.", "The remaining notes are on the crystal's structure and ground state.", "The gap in r²SCAN+rVV10 is typically 20 to 30% too narrow, by our tests."], "values": {"trapping_energy_eV": 0.0}, "structure": {"cell": {"a": 5.796, "c": 9.631}, "sites": [["Ge", "4a", 0, 0, 0], ["Se", "8d", 0.2475, 0.25, 0.125]], "relaxed_in": "r²SCAN+rVV10", "starting_structure": "a calculated one from the Materials Project"}, "ground_state": {"method": "r²SCAN+rVV10", "program": "our DFT code", "energy_above_hull_meV_per_atom": 0, "magnetic_order": "none"}, "notes_on_the_results": {"notes": ["The supercell has 48 atoms, and its images lie 11.6 Å apart. In that cell, at one mean-value k-point, away from Γ, VASP relaxed three starting distortions with PBEsol, in which none bound the hole, and then the likeliest of them with r²SCAN+rVV10. In r²SCAN+rVV10, at that k-point, the undistorted cell's highest filled orbital is 95% on Se, counting only what lies within spheres about the atoms.", "No self-trapped hole was found. From the likeliest starting structure it spread too far to count as localised in both functionals, even when the forces that it exerts on the atoms were artificially increased. So the trapping energy is given as 0. A large polaron, wider than the cell, isn't ruled out."]}, "run_times": {"this_property": ["Our DFT code, r²SCAN single point, 2 runs (6 atoms): 5 s (75 k-points) and 11 s (245 k-points) on 4 vCPUs (Intel Xeon 6975P-C).", "Our DFT code, r²SCAN single point with band energies, 2 runs (6 atoms, 75 k-points): 6 s (bands at 60 k-points) and 8 s (bands at 29 k-points) on 4 vCPUs.", "Our DFT code, r²SCAN DFPT Γ-point phonons, permittivity and Born charges with their ground state (6 atoms, 5×5×5 k-mesh, 5×5×5 k-mesh for the density and further k-points of its own for the field's response): 64 s on 4 vCPUs (Intel Xeon 6975P-C)."]}}